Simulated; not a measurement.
{"formula": "La8SbP3Te4", "space_group": "R-3m", "property": "Mössbauer parameters", "of": {"nucleus": "121Sb"}, "method": {"name": "r²SCAN+rVV10", "program": "dft", "known_error": "In our tests its isomer shifts missed 16 measured ones by 0.5 mm/s on average, and its quadrupole couplings missed 83 measured ones of various elements, three of them Sb's, by 10% in the median."}, "notes": ["The parameters are for atoms at rest. Velocities are for the γ ray of 37.13 keV. The coupling is eQVzz, for the ground level's tabulated quadrupole moment Q of −543 mb (Stone, IAEA, INDC(NDS)-0833, 2021).", "The isomer shift is against InSb, from the density at the nucleus by a straight line that is fitted to the measured shifts of 16 sites. In our tests that line put InSb itself at +0.47 mm/s, and not at zero. How well it ranks similar crystals hasn't been tested.", "Spin–orbit coupling is left out, which can move the gradients at and beside Sb and Te. In our tests it moved some heavy elements' by next to nothing, and Bi's in Bi₂Se₃ by over half."], "structure": {"cell": {"a": 8.843, "c": 22.323}, "sites": [["La", "6c", 0, 0, 0.2613], ["La", "18h", 0.16, 0.84, 0.592], ["Sb", "3a", 0, 0, 0], ["P", "9e", 0.5, 0, 0], ["Te", "3b", 0, 0, 0.5], ["Te", "9d", 0.5, 0, 0.5]], "relaxed_in": "r²SCAN+rVV10", "starting_structure": "a calculated one from the Alexandria database"}, "values": {"sites": {"Sb": {"isomer_shift_mm_per_s": 1.13, "quadrupole_coupling_mm_per_s": -0.8, "Vzz_1e21_V_per_m2": 1.83, "asymmetry": 0, "Vzz_axis": "along c"}}}, "ground_state": {"method": "r²SCAN+rVV10", "program": "dft", "energy_above_hull_meV_per_atom": 16, "magnetic_order": "none"}, "notes_on_the_results": {"notes": ["By Löwdin's projections, Sb's valence shell holds 1.48 s and 3.85 p electrons, of which the p orbital along the axis of Vzz holds 1.29 electrons, and the two across it 1.28 each on average. These counts move charge from anions to cations, so they compare only between sites with like neighbours, and to about 0.03 electron. In our tests an imbalance of under 0.2 electron followed the gradient poorly. In a few test crystals an s electron was worth about −19 mm/s of shift, and a p electron +1."]}, "run_times": {"this_property": ["r²SCAN+rVV10 single point with electric field gradients, 2 runs (16 atoms): 16 s (6×6×6 k-mesh) and 30 s (432 k-points) on 16 vCPUs (AMD EPYC).", "r²SCAN+rVV10 single point (16 atoms, 432 k-points): 35 s on 16 vCPUs (AMD EPYC).", "Together these used 22 vCPU-minutes."]}}